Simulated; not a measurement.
{"formula": "La2RhPt", "space_group": "P2_1/m", "property": "electric field gradients and quadrupole couplings", "method": {"name": "r²SCAN", "program": "dft", "known_error": "These runs use's own PAW data, which differ from the ground state's."}, "notes": ["The gradients are for atoms at rest. Vzz is the tensor's principal value of largest size. A coupling is the size of eQVzz/h, for the isotope's tabulated quadrupole moment Q (Stone, IAEA, INDC(NDS)-0833, 2021). A site's number counts its element's sites in the structure's order.", "Spin–orbit coupling is left out, which can move the gradients at and beside Pt. In our tests it moved some heavy elements' by next to nothing, and Bi's in Bi₂Se₃ by over half.", "We haven't compared a gradient at Pt with measurement, so the known error doesn't cover it."], "caution": "Some of these results are doubtful; see the notes after them.", "structure": {"cell": {"a": 5.988, "b": 4.337, "c": 8.008, "beta": 109.51}, "sites": [["La", "2e", 0.2258, 0.25, 0.4362], ["La", "2e", 0.2253, 0.25, 0.926], ["Rh", "2e", 0.689, 0.25, 0.2942], ["Pt", "2e", 0.6742, 0.25, 0.7949]], "relaxed_in": "r²SCAN", "starting_structure": "a calculated one from the Alexandria database"}, "values": {"sites": {"La1": {"Vzz_1e21_V_per_m2": 2.89, "asymmetry": 0.86, "isotope": "139La", "quadrupole_coupling_size_MHz": 14.4, "highest_NQR_line_MHz": 2.84}, "La2": {"Vzz_1e21_V_per_m2": -0.95, "asymmetry": 0.25, "isotope": "139La", "quadrupole_coupling_size_MHz": 4.72, "highest_NQR_line_MHz": 1.01}, "Rh": {"Vzz_1e21_V_per_m2": 4.83, "asymmetry": 0.89}, "Pt": {"Vzz_1e21_V_per_m2": 15.6, "asymmetry": 0.17, "Vzz_axis": "along c"}}}, "ground_state": {"method": "r²SCAN", "program": "dft", "energy_above_hull_meV_per_atom": 10, "magnetic_order": "none"}, "notes_on_the_results": {"notes": ["By Löwdin's projections in the DFT code, Pt's d orbitals hold 9.02 electrons, and dxy + dx²−y² − (dxz + dyz)/2 − dz² is −0.01, with z along the axis of Vzz. These counts move charge from anions to cations, so they compare only between sites with like neighbours, and to about 0.03 electron. A positive imbalance makes Vzz more positive, but uneven p orbitals, which aren't counted, often outweigh it.", "The gradient at Pt is what is left of large parts that cancel.", "At La1, La2 and Rh, a coarser mesh of k-points may change the gradient by up to a quarter, or by 0.04 × 10²¹ V/m² where it is small.", "Where the asymmetry is near 1, Vzz's sign and axis say little."]}, "run_times": {"this_property": ["r²SCAN single point with electric field gradients (8 atoms, 2,040 k-points): 35 s on 16 vCPUs (Intel Xeon).", "r²SCAN single point with electric field gradients on a coarser k-mesh as a check (8 atoms, 972 k-points): 2.3 min on 4 vCPUs (Intel Xeon).", "r²SCAN single point (8 atoms, 490 k-points): 19 s on 16 vCPUs (Intel Xeon).", "Together these used 24 vCPU-minutes."]}}